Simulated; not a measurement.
{"formula": "Fe4Rh2GaSi", "space_group": "P-4m2", "property": "electric field gradients and quadrupole couplings", "method": {"name": "r²SCAN", "program": "dft", "known_error": "In our tests on 74 crystals, none a known magnet or with a U, 83 quadrupole couplings lay typically 10% from the measured ones, but small ones can be far off, and in four salts with nearly degenerate d orbitals Fe's Mössbauer splittings were mostly 1.6 to 3 times too large."}, "notes": ["The gradients are for atoms at rest. Vzz is the tensor's principal value of largest size. A coupling is the size of eQVzz/h, for the isotope's tabulated quadrupole moment Q (Stone, IAEA, INDC(NDS)-0833, 2021). A site's number counts its element's sites in the structure's order.", "The gradients are those of the magnetic state, whose order, uneven filling of the orbitals or slight distortion can give a site a gradient or an asymmetry that the structure's symmetry forbids. Where it makes a site's atoms differ, the largest is given. An NQR line leaves out the hyperfine field of that order, which would split it.", "The remaining notes are on the crystal's structure and ground state.", "r²SCAN puts the magnetic metals Cr, Fe and Co too low in energy beside many of their compounds, so one that has been made can seem unstable, most of all where that element is among its competing phases.", "r²SCAN can give a metal moments that are too large, or that the real one lacks, and can choose the wrong order."], "values": {"sites": {"Fe1": {"Vzz_1e21_V_per_m2": 0.69, "asymmetry": 0.0}, "Fe2": {"Vzz_1e21_V_per_m2": -0.53, "asymmetry": 0.0}, "Fe3": {"Vzz_1e21_V_per_m2": -0.51, "asymmetry": 0.6}, "Rh": {"Vzz_1e21_V_per_m2": -0.19, "asymmetry": 0.64}, "Ga": {"Vzz_1e21_V_per_m2": -0.09, "asymmetry": 0.0, "Vzz_axis": "along c", "isotope": "69Ga", "quadrupole_coupling_size_MHz": 0.36, "highest_NQR_line_MHz": 0.18}, "Si": {"Vzz_1e21_V_per_m2": 0.06, "asymmetry": 0.0}}}, "structure": {"cell": {"a": 4.119, "c": 5.832}, "sites": [["Fe", "1a", 0, 0, 0], ["Fe", "1c", 0.5, 0.5, 0.5], ["Fe", "2g", 0, 0.5, 0.2555], ["Rh", "2g", 0, 0.5, 0.7413], ["Ga", "1b", 0.5, 0.5, 0], ["Si", "1d", 0, 0, 0.5]], "relaxed_in": "r²SCAN", "starting_structure": "a calculated one from the Open Quantum Materials Database"}, "ground_state": {"method": "r²SCAN", "program": "dft", "energy_above_hull_meV_per_atom": 66, "magnetic_order": "ferromagnetic"}, "notes_on_the_results": {"notes": ["By Löwdin's projections, Ga's p orbital along the axis of Vzz holds 0.93 electrons, and the two across it 0.93 each on average. These counts move charge from anions to cations, so they compare only between sites with like neighbours, and to about 0.03 electron. In our tests an imbalance of under 0.2 electron followed the gradient poorly.", "At Fe1, Fe2, Fe3, Rh and Si, a coarser mesh of k-points may change the gradient by up to a quarter, or by 0.04 × 10²¹ V/m² where it is small."]}, "run_times": {"this_property": ["r²SCAN single point with electric field gradients, 2 runs (8 atoms, spin-polarised): 67 s (1,936 k-points) and 2.0 min (3,920 k-points) on 16 vCPUs (AMD EPYC).", "r²SCAN single point (8 atoms, 864 k-points, spin-polarised): 2.7 min on 4 vCPUs (AMD EPYC).", "Together these used 61 vCPU-minutes."]}}